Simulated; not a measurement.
{"formula": "Ag3ZrTe4", "space_group": "P-43m", "property": "Bader charges", "method": {"name": "r²SCAN+rVV10, with Bader's analysis of the density", "program": "our DFT code", "known_error": "In our tests on over 100 crystals, our DFT code's and VASP's mean charges of an element differed by 0.01 e in the median, and by about 0.3 e at most, in perchlorates, where our DFT code's match a calculation with all the electrons."}, "notes": ["A Bader charge is not an oxidation state: in a salt it's usually smaller, and in an alloy it also counts how the atoms share the space.", "Our own script averages the atoms' charges, and gives any maximum of the density on a bond between two like atoms of a non-metal or metalloid to those atoms.", "Electrons between the atoms, as in an electride, count as an atom's unless the density has a maximum there.", "The values leave out spin–orbit coupling."], "values": {"mean_charges_e": {"Ag": 0.0, "Zr": 1.68, "Te": -0.42}, "mean_basin_volumes_Å3": {"Ag": 24.0, "Zr": 16.0, "Te": 41.3}}, "structure": {"cell": {"a": 6.327}, "sites": [["Ag", "3c", 0, 0.5, 0.5], ["Zr", "1b", 0.5, 0.5, 0.5], ["Te", "4e", 0.2435, 0.2435, 0.2435]], "relaxed_in": "r²SCAN+rVV10", "starting_structure": "a calculated one from the Alexandria database"}, "ground_state": {"method": "r²SCAN+rVV10", "program": "our DFT code", "energy_above_hull_meV_per_atom": 95, "magnetic_order": "none"}, "run_times": {"this_property": ["Our DFT code, r²SCAN+rVV10 single point with Bader charges (8 atoms, 500 k-points): 22 s on 4 vCPUs (AMD EPYC)."]}}